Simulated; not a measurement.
{"formula": "BaTiO3", "space_group": "P4mm", "property": "relaxed structure and ground state", "method": {"name": "vdW-DF-cx", "program": "VASP 6.6.1", "in_general": "The crystal is relaxed with density functional theory in VASP, a plane-wave PAW code, using vdW-DF-cx, a nonlocal van der Waals functional, with spin. DFT starts from a learned potential's guess (PET-MAD or PET-OMat) where that lies near the starting structure, and from the starting structure too where the guess goes far. A few collinear magnetic orders are tried wherever a moment survives, and the relaxation keeps the starting symmetry unless such an order lowers it. All this is at 0 K, for perfectly ordered crystals, without zero-point energy, spin–orbit coupling or a Hubbard U. VASP gives the energies, forces and stresses, and our own optimiser moves the atoms and the cell, with the stress corrected for the finite cutoff."}, "values": {"volume_Å3_per_atom": 12.72, "density_g_per_cm3": 6.09, "formation_energy_eV_per_atom": -3.312, "band_gap_eV": 1.85, "least_direct_gap_eV": 2.21, "magnetic_order": "none"}, "structure": {"cell": {"a": 3.966, "c": 4.043}, "sites": [["Ba", "1a", 0, 0, 0], ["Ti", "1b", 0.5, 0.5, 0.4844], ["O", "1b", 0.5, 0.5, 0.027], ["O", "2c", 0.5, 0, 0.517]], "relaxed_in": "vdW-DF-cx", "starting_structure": "a measured one from the Crystallography Open Database", "before_relaxation": {"space_group": "P4mm", "cell": {"a": 3.99, "c": 4.023}, "sites": [["Ba", "1a", 0, 0, 0], ["Ti", "1b", 0.5, 0.5, 0.478], ["O", "1b", 0.5, 0.5, 0.021], ["O", "2c", 0.5, 0, 0.512]]}}, "measured": ["Measured at 298 K: a = 3.990 Å and c = 4.023 Å (Aimi et al., Journal of the Ceramic Society of Japan, 2020; COD 1559964). The relaxed volume is 0.7% smaller. In the measured cell, the relaxed fractional coordinates put every atom within 0.02 Å of its measured place."], "notes_on_the_results": {"notes": ["Relaxed BaTiO₃: space group P4mm, 5 atoms in the primitive cell, 12.72 Å³ per atom, 6.09 g/cm³", "Neighbours: Ba has 12 O (4 at 2.78, 4 at 2.81 and 4 at 2.88 Å) [BaO₁₂ cuboctahedron]. Ti has 6 O (1 at 1.85, 4 at 1.99 and 1 at 2.19 Å) [TiO₆ octahedron, uneven bonds, angles 86 to 94°]. O1 has 2 Ti at 1.85 and 2.19 Å (180° apart) and 4 Ba at 2.81 Å. O2 has 2 Ti at 1.99 Å (172° apart) and 4 Ba (2 at 2.78 and 2 at 2.88 Å). The shortest Ba–Ti distance is 3.42 Å, Ba–Ba 3.97 Å and Ti–Ti 3.97 Å.", "Formation energy: −3.312 eV per atom, from bcc Ba (space group Im-3m), ω-Ti (space group P6/mmm; vdW-DF-cx puts this form 14 meV per atom lower than hcp Ti) and O₂ molecules.", "Magnetism: no moments survive from a start with parallel spins.", "Band gap (vdW-DF-cx): 1.85 eV, indirect, from A to Γ. The least direct gap is 2.21 eV, at Γ."]}, "run_times": {"this_calculation": ["VASP, vdW-DF-cx single point (5 atoms, 5×5×5 k-mesh, spin-polarised, light settings): 37 s on 16 vCPUs (AMD EPYC).", "The learned potential PET-OMat, finite-difference Hessian to precondition DFT's relaxation, 3 runs (5 atoms): 6 to 9 s each on 4 vCPUs (AMD EPYC), summing to 24 s.", "VASP, vdW-DF-cx relaxation, 3 runs (5 atoms, 3 steps): from 34 s (5×5×5 k-mesh) to 43 s (320 k-points) on 16 vCPUs (AMD EPYC), summing to 2.0 min.", "VASP, vdW-DF-cx single point with band energies (5 atoms, 128 k-points, bands at 141 k-points): 50 s on 16 vCPUs (Intel Xeon).", "Together these used 56 vCPU-minutes."]}}